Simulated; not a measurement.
{"formula": "AuGeTe2", "space_group": "Pmm2", "property": "Bader charges", "method": {"name": "r²SCAN+rVV10, with Bader's analysis of the density", "program": "our DFT code", "known_error": "In our tests on over 100 crystals, our DFT code's and VASP's mean charges of an element differed by 0.01 e in the median, and by about 0.3 e at most, in perchlorates, where our DFT code's match a calculation with all the electrons."}, "notes": ["Sites are numbered by element in the order of the structure's list, and are given only where an element's atoms differ by 0.05 e or more.", "A Bader charge is not an oxidation state: in a salt it's usually smaller, and in an alloy it also counts how the atoms share the space.", "Our own script averages the atoms' charges, and gives any maximum of the density on a bond between two like atoms of a non-metal or metalloid to those atoms.", "Electrons between the atoms, as in an electride, count as an atom's unless the density has a maximum there.", "The values leave out spin–orbit coupling."], "structure": {"cell": {"a": 4.099, "b": 5.783, "c": 4.133}, "sites": [["Au", "1a", 0, 0, 0], ["Ge", "1d", 0.5, 0.5, 0.4767], ["Te", "1b", 0, 0.5, 0.0135], ["Te", "1c", 0.5, 0, 0.5019]], "relaxed_in": "r²SCAN+rVV10", "starting_structure": "a calculated one from the Alexandria database"}, "values": {"mean_charges_e": {"Au": -0.24, "Ge": 0.39, "Te": -0.08}, "charges_of_unlike_sites_e": {"Te1": -0.16, "Te2": 0.01}, "mean_basin_volumes_Å3": {"Au": 23.2, "Ge": 18.9, "Te": 27.9}}, "ground_state": {"method": "r²SCAN+rVV10", "program": "our DFT code", "energy_above_hull_meV_per_atom": 61, "magnetic_order": "none"}, "run_times": {"this_property": ["Our DFT code, r²SCAN+rVV10 single point with Bader charges (4 atoms, 2,112 k-points): 16 s on 16 vCPUs (AMD EPYC)."]}}